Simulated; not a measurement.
{"material": "amorphous Al₂O₃", "defect": "Ti in place of Al", "method": "These results are calculated by density functional theory, in the hybrid HSE06 unless a key names another functional. The film is modelled by 6 periodic cells, with no surface, which were chosen from 8 for a low energy and a wide gap. First the learned potential PET-MAD-S 1.6 quenched them from the melt at about 60 K/ps, with springs to keep hot anions from pairing. r²SCAN then aged each by keeping whichever of over 100 local disturbances lowered it, and r²SCAN+rVV10 relaxed it to zero stress. Plain r²SCAN then relaxed its atoms once more. Each site is a random Al atom of a cell. The film only relaxes about the defect, and isn't melted or annealed with it, so an impurity that was there during growth may be bonded otherwise. Our plane-wave PAW DFT code relaxed each charge at fixed volume and spin, first in r²SCAN (500 eV) from distorted starts and from the neighbouring charges' structures, and then in HSE06 (450 eV) from the best of those, at the k-point (¼, ¼, ¼), with Γ too for the band edges. Spin–orbit coupling and zero-point motion are left out. Charged cells have Kumagai and Oba's correction, and vertical levels that of Gake et al., both in our own code, with the film's dielectric constants from perturbation theory in r²SCAN, at Γ in one to three of its cells.", "known_error": "In our tests, mostly on vacancies, H and main-group guests in oxides and nitrides, a site's thermodynamic level in HSE06 moved by 0.05 eV in VASP at the same structures (root mean square), by 0.2 in a cell four times as large, and by 0.2 with 60% more starts, which moved a mean of six sites by 0.1. Most hardly moved, and a few by 1 eV or more. Those starts moved HSE06's vertical levels by 0.4 eV, and formation energies in both HSE06 and r²SCAN by 0.2, apart from two sites in Si₃N₄. Where we compared them, HSE06's gaps of such cells lay from about 1.5 eV under measured ones (SiO₂ and AlN) to about 1 over (Nb₂O₅), so whether a level near an edge is in a real film's gap isn't settled.", "check_against_measurements": "In HSE06, eleven vertical levels in amorphous oxides were 0.9 eV from measured absorption, photoemission and detrapping energies (root mean square), which misses our bar of 0.6, though an absorption also has the attraction that these leave out. The error in a change was 1.2 eV, against 2.1 for predicting none. HSE06's thermodynamic levels in two silicate glasses failed against redox potentials in melts: under 80% of pairs were in order, and changes were worse than predicting none. A melt compensates each charge and these cells don't, and the errors follow the defect's charge, by about 1 eV for each unit.", "definitions": "A level is the Fermi level at which two relaxed charges are equal in energy, whatever barrier lies between them. A vertical level keeps the atoms of its first charge, and has no attraction between electron and hole. Each method's edges are its own highest filled and lowest empty levels of the same cell with nothing added. They can be tail states, and they and the film's own traps can lie on the miscoordinated atoms that a fast quench leaves. U is the level at which a charge gains an electron less that at which it loses one. It is given only at sites where every carrier is on or beside the defect, and the spin on the Ti changes in both steps with no bond between anions made or broken, so its mean needn't be the difference of the mean levels. A carrier counts as spread if under about half of it lies in a sphere of 15 atoms' volume. So small a cell can't hold a shallow, hydrogen-like state. A state with no unpaired electron is spin-restricted. Each method has its own state of each charge, which is the lowest that it found, except that one with a spread carrier has to be 0.7 eV lower to count, and one with a carrier trapped elsewhere 0.5 eV. Charges that weren't tried can be lower, as the film itself can trap further carriers. A bond is any contact within 0.45 Å of the covalent radii's sum that no third atom bridges at over 80°. Formation energies have the Fermi level at the method's own valence edge, and exchange atoms with ω-Ti and fcc Al. They leave out what the glass itself gained, where undoing the defect shows a gain. If the Ti held all the change, its formal valence would be the charge plus 3. An atom's spin or share is that in its Voronoi cell.", "charges_tried": ["+1", "0", "−1"], "site": "1 of 6", "place_angstrom": [9.3, 7.01, 3.03], "bonds_of_the_Al_that_was_there_in_r2scan": "O at 1.73, O at 1.78, O at 1.78, O at 1.82 Å", "the_host_cells_atoms_by_number_of_bonds_in_r2scan": {"Al": {"4": 16, "5": 25, "6": 3}, "O": {"3": 57, "4": 9}}, "structure_before_relaxing_made_from_the_r2scan_host": {"lattice_angstrom": [[10.449, 0.259, -0.019], [0.262, 10.756, 0.165], [-0.018, 0.166, 10.526]], "positions_angstrom": {"Al1": [6.58, 10.98, 6.12], "Al2": [1.52, 3.31, 2.31], "Al3": [10.37, 10.93, 10.51], "Al4": [8.77, 9.14, 6.63], "Al5": [0.96, 8.06, 4.69], "Al6": [7.98, 6.15, 5.68], "Al7": [7.41, 5.79, 0.95], "Al8": [1.61, 1.05, 4.25], "Al9": [8.69, 9.91, 3.99], "Al10": [6.87, 8.11, 9.58], "Al11": [3.22, 6.97, 6.41], "Al12": [0.59, 3.12, 9.96], "Al13": [7.49, 10.69, 8.89], "Al14": [1.97, 8.17, 0.34], "Al15": [7.81, 3.78, 6.49], "Al16": [9.69, 1.61, 2.25], "Al17": [3.84, 7.44, 8.91], "Al18": [6.01, 8.2, 6.85], "Al19": [8.77, 5.45, 8.91], "Al20": [4.64, 2.1, 4.0], "Al21": [2.36, 0.94, 8.54], "Al22": [9.95, 7.95, 9.27], "Al23": [0.28, 5.63, 0.72], "Al24": [6.92, 1.86, 1.5], "Al25": [3.53, 3.02, 10.41], "Al26": [8.29, 2.46, 8.82], "Al27": [2.07, 0.73, 1.0], "Al28": [0.48, 2.52, 6.94], "Al29": [1.43, 8.69, 7.69], "Al30": [2.34, 6.33, 3.1], "Al31": [4.79, 7.46, 1.51], "Al32": [3.37, 9.71, 3.6], "Al33": [5.03, 2.28, 7.23], "Al34": [3.55, 10.23, 6.75], "Al35": [7.92, 4.07, 3.42], "Al36": [2.69, 4.0, 5.0], "Al37": [4.94, 5.2, 5.42], "Al38": [5.03, 4.35, 2.28], "Al39": [3.0, 4.25, 7.91], "Al40": [9.11, 1.53, 5.36], "Al41": [6.05, 3.78, 9.64], "Al42": [5.94, 10.16, 3.1], "Al43": [8.3, 9.64, 1.15], "O44": [1.94, 4.58, 3.37], "O45": [7.37, 9.26, 7.85], "O46": [2.87, 2.28, 4.47], "O47": [5.61, 1.81, 5.51], "O48": [8.24, 3.07, 4.85], "O49": [7.26, 5.09, 9.97], "O50": [0.45, 1.38, 5.6], "O51": [5.01, 6.96, 5.99], "O52": [10.07, 8.86, 7.75], "O53": [2.48, 8.13, 3.67], "O54": [6.75, 4.95, 2.36], "O55": [8.8, 0.74, 9.12], "O56": [8.7, 5.3, 7.07], "O57": [3.09, 5.77, 5.11], "O58": [8.58, 5.74, 4.06], "O59": [0.42, 1.44, 0.49], "O60": [3.13, 1.2, 10.1], "O61": [4.38, 0.35, 3.52], "O62": [6.9, 3.4, 7.97], "O63": [2.2, 10.81, 2.81], "O64": [1.96, 10.34, 7.85], "O65": [0.55, 2.14, 3.14], "O66": [9.4, 3.76, 9.33], "O67": [7.03, 10.84, 1.94], "O68": [7.63, 7.79, 6.01], "O69": [8.44, 10.92, 6.26], "O70": [6.68, 4.94, 5.61], "O71": [0.93, 1.95, 8.52], "O72": [2.21, 3.86, 9.5], "O73": [0.57, 3.97, 1.0], "O74": [9.1, 6.2, 1.45], "O75": [1.55, 7.63, 6.25], "O76": [3.39, 8.48, 7.52], "O77": [3.28, 6.01, 8.01], "O78": [5.64, 2.51, 2.51], "O79": [9.16, 0.23, 1.28], "O80": [1.66, 3.81, 6.61], "O81": [7.11, 9.7, 10.31], "O82": [8.29, 7.22, 9.16], "O83": [4.59, 4.06, 4.02], "O84": [6.38, 7.2, 0.72], "O85": [4.09, 6.06, 2.31], "O86": [1.51, 6.75, 1.33], "O87": [4.86, 3.98, 0.5], "O88": [5.26, 9.76, 6.36], "O89": [4.51, 3.19, 8.81], "O90": [9.11, 2.58, 7.05], "O91": [0.46, 6.75, 3.66], "O92": [5.56, 7.6, 8.55], "O93": [9.7, 9.16, 10.57], "O94": [8.35, 2.8, 2.16], "O95": [4.81, 8.87, 2.59], "O96": [3.57, 1.15, 7.28], "O97": [8.56, 8.64, 2.68], "O98": [4.19, 3.9, 6.51], "O99": [6.98, 2.36, 10.28], "O100": [3.71, 7.99, 10.61], "O101": [1.62, 10.07, 10.91], "O102": [6.21, 0.95, 7.76], "O103": [2.65, 10.26, 5.2], "O104": [9.19, 0.72, 3.74], "O105": [2.79, 2.45, 1.48], "O106": [7.01, 10.05, 4.48], "O107": [9.82, 9.03, 5.05], "O108": [10.35, 6.18, 9.54], "O109": [1.44, 7.9, 9.27], "Ti110": [9.3, 7.01, 3.03]}}, "gap_in_hse06_ev": 5.67, "gap_in_r2scan_ev": 4.57, "levels": [{"charges": "+1/0", "above_valence_edge_in_hse06_ev": 3.52, "below_conduction_edge_in_hse06_ev": 2.15, "above_valence_edge_in_r2scan_ev": 2.9}, {"charges": "0/−1", "above_valence_edge_in_hse06_ev": 5.45, "below_conduction_edge_in_hse06_ev": 0.22, "above_valence_edge_in_r2scan_ev": 4.56}], "vertical_levels": [{"from_charge": "+1", "to_charge": "0", "above_valence_edge_in_hse06_ev": 5.45, "below_conduction_edge_in_hse06_ev": 0.22}, {"from_charge": "0", "to_charge": "+1", "above_valence_edge_in_hse06_ev": 1.63, "below_conduction_edge_in_hse06_ev": 4.04}, {"from_charge": "0", "to_charge": "−1", "above_valence_edge_in_hse06_ev": 6.47, "below_conduction_edge_in_hse06_ev": -0.8, "notes_on_hse06": ["Here it lies within the conduction band."]}, {"from_charge": "−1", "to_charge": "0", "above_valence_edge_in_hse06_ev": 4.15, "below_conduction_edge_in_hse06_ev": 1.52}], "u_by_charge_in_hse06_ev": {"0": 1.92}, "states_in_hse06": [{"charge": "+1", "unpaired_electrons": 0, "lowest_of_the_charges_tried_at_fermi_levels": "below 3.52 eV", "formation_energy_in_r2scan_ev": -2.06, "correction_included_in_hse06_ev": 0.25, "bonds_of_the_added_Ti": "O at 1.71, O at 1.78, O at 1.89, O at 1.91, O at 2.56 Å", "unpaired_electrons_tried_in_either_method": [0], "starts": {"HSE06": 1, "r²SCAN": 7}, "largest_force_ev_per_angstrom": 0.014, "relaxed_positions_of_atoms_that_moved_over_0.15_angstrom": {"Al6": [7.87, 6.2, 5.8], "Al24": [7.08, 1.68, 1.38], "Al35": [7.4, 3.46, 3.29], "Al38": [4.98, 4.53, 2.26], "O58": [8.53, 6.07, 4.21], "O67": [6.93, 10.76, 1.84], "O69": [8.49, 10.87, 6.12], "O78": [6.03, 2.4, 2.73], "O79": [9.02, 0.34, 1.16], "O91": [0.58, 6.69, 3.76], "O94": [8.4, 2.74, 2.02], "O97": [8.55, 8.79, 2.67], "O107": [9.79, 8.91, 4.96], "Ti110": [9.36, 7.14, 3.16]}}, {"charge": "0", "unpaired_electrons": 1, "carriers": "on or beside the defect", "lowest_of_the_charges_tried_at_fermi_levels": "above 3.52 eV and below 5.45 eV", "formation_energy_in_r2scan_ev": 0.84, "bonds_of_the_added_Ti": "O at 1.84, O at 1.95, O at 1.96, O at 1.98, O at 2.49 Å", "atoms_with_most_spin": [{"atom": "Ti110", "spin": 0.89}], "unpaired_electrons_tried_in_either_method": [1], "starts": {"HSE06": 2, "r²SCAN": 10}, "largest_force_ev_per_angstrom": 0.018, "relaxed_positions_of_atoms_that_moved_over_0.15_angstrom": {"O58": [8.65, 5.59, 4.14], "O91": [0.62, 6.65, 3.81], "O97": [8.47, 8.8, 2.61], "O107": [9.79, 8.91, 4.9], "Ti110": [9.34, 7.15, 3.19]}}, {"charge": "−1", "unpaired_electrons": 2, "carriers": "on or beside the defect", "lowest_of_the_charges_tried_at_fermi_levels": "above 5.45 eV", "formation_energy_in_r2scan_ev": 5.4, "correction_included_in_hse06_ev": 0.15, "bonds_of_the_added_Ti": "O at 1.94, O at 2.01, O at 2.06, O at 2.09, O at 2.56 Å", "atoms_with_most_spin": [{"atom": "Ti110", "spin": 1.62}], "other_minima": [{"uncorrected_energy_over_this_in_hse06_ev": 0.25, "unpaired_electrons": 0}], "unpaired_electrons_tried_in_either_method": [0, 2], "starts": {"HSE06": 3, "r²SCAN": 12}, "largest_force_ev_per_angstrom": 0.033, "relaxed_positions_of_atoms_that_moved_over_0.15_angstrom": {"O48": [8.09, 2.93, 4.88], "O58": [8.7, 5.4, 4.16], "O67": [6.93, 10.9, 1.85], "O91": [0.69, 6.62, 3.87], "O97": [8.43, 8.83, 2.58], "Ti110": [9.31, 7.09, 3.25]}}]}